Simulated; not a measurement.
{"formula": "LiSr2TcH6", "space_group": "P-3m1", "property": "orbital make-up of the electronic states", "method": {"name": "r²SCAN, with Löwdin's projections of the states", "program": "our DFT code", "known_error": "In our tests on 61 crystals, our DFT code and VASP agreed within 0.05 eV on a centre and 1 point on a share nine times in ten, but another choice of orbitals often changes a share by 10 to 60% of itself, and typically moves a centre by 0.1 eV, or by 0.3 for an early metal's d and 0.7 for a metal's p."}, "notes": ["Our DFT code projects the states on free atoms' orbitals, made orthogonal by Löwdin's method, and our own script averages over energy, so counts and shares are approximate.", "A shell's centre is the mean energy of the middle 80% of its filled states, over all its element's atoms, and its marks are the means around their 10% and 90% points. Its count includes its share of the bonds, so a formally empty shell has one too.", "Energies are from the valence-band top, and states are counted down to −12 eV. A shell may have gaps between its marks, so its centre is a mean and needn't be a level. Weight in a distant band can pull a mark far out, and the centre too.", "The shares of the highest filled and the lowest empty state are means over any states that are degenerate with them. Those within 0.3 eV can differ, since a flatter band nearby can outweigh that state.", "The rest of the states lies in shells that aren't named, such as most elements' outer s, or in no orbital, as between the atoms. Most metals' empty p shells aren't projected on, so their neighbours' counts and shares take in part of that weight.", "The empty d shell of Sr is projected on for the shares, and not for the counts.", "The d shell of Sr is wide enough to take in part of the neighbours' states, so its weight in the filled states can be too high.", "The remaining notes are on the crystal's structure and ground state.", "The gap in r²SCAN is typically 20 to 30% too narrow, by our tests."], "caution": "The crystal's structure or ground state is in some doubt; see the notes after the results.", "structure": {"cell": {"a": 5.345, "c": 4.859}, "sites": [["Li", "1a", 0, 0, 0], ["Sr", "2d", "1/3", "2/3", 0.2805], ["Tc", "1b", 0, 0, 0.5], ["H", "6i", 0.1575, 0.8425, 0.7201]], "relaxed_in": "r²SCAN", "starting_structure": "a calculated one from the Alexandria database"}, "values": {"filled_shells": {"Tc 4d": {"electrons_per_atom": 6.8, "centre_eV": -0.91, "lower_mark_eV": -4.6, "upper_mark_eV": -0.1}, "H 1s": {"electrons_per_atom": 1.4, "centre_eV": -3.88, "lower_mark_eV": -5.5, "upper_mark_eV": -2.7}}, "shares_within_0.3_eV_of_the_valence_band_top_percent": {"Tc 4d": 86, "Sr 4d": 8, "H 1s": 1, "the rest": 5}, "shares_within_0.3_eV_of_the_conduction_band_bottom_percent": {"Sr 4d": 41, "Tc 4d": 39, "H 1s": 5, "the rest": 15}, "shares_of_the_highest_filled_state_percent": {"Tc 4d": 91, "Sr 4d": 5, "the rest": 4}, "shares_of_the_lowest_empty_state_percent": {"Sr 4d": 41, "Tc 4d": 37, "H 1s": 4, "the rest": 18}}, "ground_state": {"method": "r²SCAN", "program": "our DFT code", "energy_above_hull_meV_per_atom": 36, "magnetic_order": "none"}, "notes_on_the_results": {"notes": ["The remaining notes are on the crystal's structure and ground state.", "The crystal lies 36 meV per atom above another structure of this formula, one from our own calculations in space group Fm-3m."]}, "run_times": {"this_property": ["Our DFT code, r²SCAN single point with density of states, 2 runs (10 atoms, 180 k-points, 12×12×12 k-mesh for the density of states): 9 to 10 s each on 16 vCPUs (Intel Xeon).", "Of these, the runs added for the analysis of the shells (methods run: r²SCAN) used 2.7 vCPU-minutes.", "Of these, the runs added for the analysis of the band edges (methods run: r²SCAN) used 2.4 vCPU-minutes.", "A calculation may also rest on runs that weren't added for it."]}}